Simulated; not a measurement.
{"formula": "Ag6CuSe4", "space_group": "I-42m", "property": "optical response and colour of a metal", "method": {"name": "r²SCAN", "program": "dft", "known_error": "In our tests on 21 metals, its reflectance near 633 nm missed the measured one by 4 percentage points in the median, but by 19 to 28 in copper, TiN and AuAl₂, and in an earlier test by 38 in VN."}, "notes": ["The spectrum is that of independent particles, without local fields or spin–orbit coupling. The free electrons' damping isn't calculated, but taken as 0.1 eV. The transitions between bands are smeared by 0.1 eV, and their lifetimes, which would smooth peaks and dips, are left out.", "A reflectance is a flat surface's at normal incidence, and the colour is that of its mirror reflection in daylight. They and ε are means over polarisations. The film is free-standing and has that mean ε, and the sunlight is AM1.5G. The sphere is far smaller than the wavelength, and a value for a range is a mean over photon energy.", "r²SCAN puts the filled d bands of Ag too high, so any transitions from them begin too low, in a true metal by some tenths of an eV.", "The lowest plasmon is taken as the first energy at which ε₁ rises through zero with an ε₂ under 2, or under 5 if that zero is sharp. The strongest peak of energy loss can lie far higher. Over 8 eV ε₁ often grazes zero, so the plasmon can be many eV wide, and another zero could have counted. Its energy hasn't been tested against measurement."], "structure": {"cell": {"a": 5.66, "c": 13.645}, "sites": [["Ag", "4c", 0, 0.5, 0], ["Ag", "8i", 0.2281, 0.2281, 0.3449], ["Cu", "2a", 0, 0, 0], ["Se", "8i", 0.2355, 0.2355, 0.1368]], "relaxed_in": "r²SCAN", "starting_structure": "a calculated one from the Alexandria database"}, "values": {"unscreened_plasma_energy_of_free_electrons_eV": 3.05, "least_unscreened_plasma_energy_over_polarisations_eV": 0.78, "polarisation_of_plasmon_and_onset": "across c", "lowest_plasmon_eV": 13.39, "interband_onset_eV": null, "reflectance_percent": {"450 nm": 30, "550 nm": 31, "633 nm": 28, "650 nm": 27}, "permittivity_at_633_nm": {"ε1": 8.5, "ε2": 4.6}, "interband_ε2": {"0.5 eV": 11, "0.75 eV": 8.1, "1 eV": 4.5, "1.25 eV": 3.9, "1.5 eV": 3.9, "2 eV": 4.6, "3 eV": 6.9, "5 eV": 7.0}, "colour_CIELAB": {"L*": 62, "a*": -3, "b*": 0, "C*": 3}, "sunlight_absorbed_by_an_opaque_piece_percent": 64, "daylight_through_a_10_nm_film_percent": 48, "width_of_hyperbolic_range_eV": 0.62, "absorption_of_a_small_sphere_in_water_um2_per_um3": {"400 to 700 nm": 9.7, "700 to 1350 nm": 11}, "mean_interband_ε2_from_800_to_2500_nm": 5.7}, "ground_state": {"method": "r²SCAN", "program": "dft", "energy_above_hull_meV_per_atom": 57, "magnetic_order": "none"}, "notes_on_the_results": {"notes": ["The free electrons' plasma energy is 3.05 eV (3.7 across c and 0.8 along c). The plasmon is given for light polarised across c, where the crystal conducts best. That polarisation's ε₁ first rises through zero at 1.33 eV, but with an ε₂ of 4.8 that is too damped to count as a plasmon. With such a loss a zero counts only if its width is under a fifth of its energy, and this one's width is 0.64 eV. The lowest zero that is sharp, or has little loss, is the plasmon at 13.39 eV.", "Up to 8 eV, the mean ε₂ of the transitions between bands has a local peak of 13 at 3.6 eV. For light polarised across c, the ε₂ of the transitions between bands is already over 1 at 0.3 eV, the lowest energy that is looked at, so no onset is given. A clear window, in which it stays under 1 just above the plasmon, is looked for only where the plasmon lies under 5 eV.", "At 633 nm, by axis, ε is 4.7 + 4.5i across c and 16 + 4.8i along c. Depending on the polarisation, it reflects 23% across c and 37% along c, a contrast of 14 points.", "Between 0.5 and 5 eV, a small sphere of it in water absorbs with its most prominent peak at 1.18 eV, where its cross-section for each volume is 17 μm² per μm³ and ε is −2.9 + 5.1i for the polarisation that absorbs most. By 5 eV that cross-section has risen further, to 51. The sphere's plasmon needs ε₁ near −3.5 and a small ε₂.", "From 0.46 eV to 1.08 eV the crystal is hyperbolic: ε₁ is negative for one polarisation and positive for another, and in both larger in size than ε₂. The loss matters least at 0.51 eV, where ε is −46 + 24i across c and 7.2 + 3.8i along c. Its lower end is set by the positive ε₁, and just beyond it ε is 5.3 + 5.4i along c. Its upper end is set by the negative ε₁, and just beyond it ε is −5.4 + 5.5i across c."]}, "run_times": {"this_property": ["r²SCAN single point with independent-particle optics (11 atoms, 256 k-points, 163 bands, k·p interpolation between the k-points): 2.7 min on 4 vCPUs (Intel Xeon)."]}}